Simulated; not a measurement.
{"formula": "Sr2DyNbO6", "space_group": "P2_1/c", "property": "point defect", "of": {"defect": "Dy vacancy"}, "method": {"name": "HSE06 supercell at one k-point, with the atoms held where r²SCAN left them after a search in PBEsol, and corrected for its size", "program": "VASP 6.6.1, with our DFT code for the band gap and the permittivities, and pydefect 0.10.1 for the correction"}, "notes": ["Charges from +3 to −3 were calculated, in a supercell of 80 atoms whose images lie 11.6 Å apart. There, at one mean-value k-point, away from Γ, VASP relaxed 53 defect structures with PBEsol, and then, with r²SCAN, the best at each charge that the defect held. A relaxation stops, often at its first step in the second functional, once it is predicted to gain under 4 meV more in the first or 8 meV in the second, and that gain is counted. One that runs out of steps may have up to 50 meV left. The size correction (after Kumagai and Oba) uses a static permittivity of 29 to 35 by axis.", "At a charge of −1 or above, the vacancy's holes can bond the anions around it in many ways. So further starting structures brought those anions together, or moved one towards the empty site. The most promising new structures, if any, were also relaxed in r²SCAN, and count where it finds them clearly lower. A still lower one isn't ruled out.", "Only the nearest neighbours are listed, so longer bonds may be left out.", "The remaining notes are on the crystal's structure and ground state.", "Dy is calculated as trivalent, with its 4f electrons held in the core, so their moment and levels are left out. Its PAW file is pslibrary's, regenerated with an added f projector that was set by agreement with VASP.", "The gap in r²SCAN is usually too narrow, but the 4f levels that are left out, above all Pr's and Tb's, can really lie inside a wide gap, and make the real one narrower still."], "caution": "Some of these results are doubtful; see the notes after them.", "values": {"host_band_gap_eV": 4.87, "stable_charges": [3, 2, 1, -3], "transition_levels": [{"charges": "+3/+2", "above_valence_band_eV": 1.42, "below_conduction_band_eV": 3.45}, {"charges": "+2/+1", "above_valence_band_eV": 1.44, "below_conduction_band_eV": 3.43}, {"charges": "+1/-3", "above_valence_band_eV": 1.58, "below_conduction_band_eV": 3.29}]}, "structure": {"cell": {"a": 5.806, "b": 5.887, "c": 10.067, "beta": 125.01}, "sites": [["Sr", "4e", 0.2583, 0.0375, 0.7496], ["Dy", "2a", 0, 0, 0], ["Nb", "2d", 0.5, 0, 0.5], ["O", "4e", 0.1837, 0.0243, 0.2654], ["O", "4e", 0.2676, 0.6968, 0.0416], ["O", "4e", 0.351, 0.2253, 0.0453]], "relaxed_in": "r²SCAN", "starting_structure": "a calculated one from the Open Quantum Materials Database"}, "ground_state": {"method": "r²SCAN", "program": "our DFT code", "energy_above_hull_meV_per_atom": 0, "magnetic_order_without_4f_moments": "none"}, "notes_on_the_results": {"notes": ["VASP then ran HSE06 on eight of the defect's structures and on the perfect cell, with the atoms held. Those are the states that were stable in r²SCAN or might become so, and the hybrid hasn't tested any other charge. The valence-band top is the perfect cell's highest level, moved by r²SCAN's step from its k-point to the true top, and the gap of 4.9 eV is HSE06's by our DFT code. The 4f electrons of Dy are held in the core, so any band edge, level or trapping that they would bring is left out.", "As the Fermi level rises through the gap, the defect's charge goes from +3 to +2, then +1, then −3. (+3/+2) lies 1.42 eV above the valence-band top and 3.45 eV below the conduction-band bottom. (+2/+1) lies 1.44 eV above the valence-band top and 3.43 eV below the conduction-band bottom. (+1/−3) lies 1.58 eV above the valence-band top and 3.29 eV below the conduction-band bottom. It takes more than one electron at once (negative U), and there the charge 0 lies 0.11 eV higher, −1 lies 0.61 eV higher and −2 lies 0.47 eV higher.", "Counting from the valence-band top, the study from r²SCAN's energies, in the same gap, has (+3/+2) at 1.27 eV; (+2/+1) at 1.49 eV; (+1/−3) at 1.50 eV.", "At a charge of −3, its 6 nearest O (at first 2.24 Å away) move about 0.1 Å outwards. At a charge of +1, one O atom nearby moves 1.9 Å, and then has 2 O at 1.48 Å. At a charge of +2, with one unpaired electron and 95% of the atoms' spin on three O, one O atom nearby moves 1.9 Å, into the empty site, and then has 2 O at 1.37 Å. At a charge of +3, one O atom nearby moves 2.1 Å, into the empty site, and then has 2 O at 1.43 to 1.52 Å, while one other O atom moves 1.5 Å, and 4 atoms have between them formed 3 O–O bonds of 1.43 to 1.52 Å.", "At a charge of 0, HSE06 leaves a force of 1.8 eV/Å, net of any in the perfect cell, on an atom of a localised state that misses being stable by 0.11 eV, so that state might gain up to some tenths of an eV by relaxing.", "The charge +2 is stable by only 0.01 eV, which is within this method's error, so it may not be stable at all. In such a compound of Nb, HSE06's gap may be too wide as well as too narrow, and the levels' depths err with it."], "on_the_method": {"known_error": "This sort of defect wasn't checked systematically, but donors' levels deeper than 0.1 eV were 0.3 eV from measured ones on average, and anion vacancies' 0.5 eV."}}, "run_times": {"this_property": ["Our DFT code, r²SCAN single point (20 atoms, 36 k-points): 15 s on 4 vCPUs (AMD EPYC).", "Our DFT code, HSE06 single point with band energies (20 atoms, 24 k-points, bands at 5 k-points): 1.9 min on 16 vCPUs (AMD EPYC).", "Our DFT code, r²SCAN single point with band energies (20 atoms, 64 k-points, bands at 4 k-points): 21 s on 4 vCPUs (AMD EPYC).", "Our DFT code, r²SCAN DFPT Γ-point phonons, permittivity and Born charges with their ground state (20 atoms, 36 k-points, 144-point k-mesh for the field's response in a reduced basis): 8.5 min on 16 vCPUs (AMD EPYC).", "pydefect, finite-size charge corrections, 68 runs: 2 to 4 s each on 4 vCPUs (AMD EPYC), summing to 2.6 min.", "Its runs, timed or not, include those on the perfect crystal, and the semilocal search for the defect's structures."]}}